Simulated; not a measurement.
{"formula": "Ac2CdRuO6", "space_group": "P2_1/c", "property": "electric field gradients and quadrupole couplings", "method": {"name": "r²SCAN", "program": "dft", "known_error": "In our tests on 74 crystals, none a known magnet or with a U, 83 quadrupole couplings lay typically 10% from the measured ones, but small ones can be far off, and in four salts with nearly degenerate d orbitals Fe's Mössbauer splittings were mostly 1.6 to 3 times too large."}, "notes": ["The gradients are for atoms at rest. Vzz is the tensor's principal value of largest size. A coupling is the size of eQVzz/h, for the isotope's tabulated quadrupole moment Q (Stone, IAEA, INDC(NDS)-0833, 2021). A site's number counts its element's sites in the structure's order.", "We haven't compared a gradient at Ac with measurement, so the known error doesn't cover it.", "The gradients are those of the magnetic state, whose order, uneven filling of the orbitals or slight distortion can give a site a gradient or an asymmetry that the structure's symmetry forbids. Where it makes a site's atoms differ, the largest is given. An NQR line leaves out the hyperfine field of that order, which would split it.", "The values leave out spin–orbit coupling.", "The remaining notes are on the crystal's structure and ground state.", "The magnetic orders were compared without spin–orbit coupling, which is strong on Ru, and can change which is lowest.", "r²SCAN can choose the wrong magnetic order, or give one to a crystal that really has none."], "caution": "The crystal's structure or ground state is in some doubt; see the notes after the results.", "structure": {"cell": {"a": 5.795, "b": 5.955, "c": 10.012, "beta": 124.46}, "sites": [["Cd", "2a", 0, 0, 0], ["Ac", "4e", 0.2624, 0.0543, 0.7518], ["Ru", "2d", 0.5, 0, 0.5], ["O", "4e", 0.1746, 0.0256, 0.2653], ["O", "4e", 0.2607, 0.6846, 0.0407], ["O", "4e", 0.3654, 0.2191, 0.0544]], "relaxed_in": "r²SCAN", "starting_structure": "a calculated one from the Alexandria database"}, "values": {"sites": {"Cd": {"Vzz_1e21_V_per_m2": 2.79, "asymmetry": 0.63}, "Ac": {"Vzz_1e21_V_per_m2": -23.2, "asymmetry": 0.31}, "Ru": {"Vzz_1e21_V_per_m2": 17.0, "asymmetry": 0.67, "isotope": "101Ru", "quadrupole_coupling_size_MHz": 190, "highest_NQR_line_MHz": 52.9}, "O1": {"Vzz_1e21_V_per_m2": 7.54, "asymmetry": 0.29, "Vzz_axis": "towards a neighbouring Ru", "isotope": "17O", "quadrupole_coupling_size_MHz": 4.67, "highest_NQR_line_MHz": 1.38}, "O2": {"Vzz_1e21_V_per_m2": 6.53, "asymmetry": 0.19, "Vzz_axis": "towards a neighbouring Ru", "isotope": "17O", "quadrupole_coupling_size_MHz": 4.04, "highest_NQR_line_MHz": 1.2}, "O3": {"Vzz_1e21_V_per_m2": 7.55, "asymmetry": 0.19, "Vzz_axis": "towards a neighbouring Ru", "isotope": "17O", "quadrupole_coupling_size_MHz": 4.67, "highest_NQR_line_MHz": 1.39}}}, "ground_state": {"method": "r²SCAN", "program": "dft", "energy_above_hull_meV_per_atom": 0, "magnetic_order": "ferromagnetic", "kind_of_order_is_decided_in_this_method": false}, "notes_on_the_results": {"notes": ["By Löwdin's projections, O1's p orbital along the axis of Vzz holds 1.55 electrons, and the two across it 1.70 each on average; O2's p orbital along the axis of Vzz holds 1.56 electrons, and the two across it 1.69 each on average; O3's p orbital along the axis of Vzz holds 1.55 electrons, and the two across it 1.70 each on average. These counts move charge from anions to cations, so they compare only between sites with like neighbours, and to about 0.03 electron. In our tests an imbalance of under 0.2 electron followed the gradient poorly.", "The remaining notes are on the crystal's structure and ground state.", "The magnetic order is undecided, since the lowest states are too close to rank with confidence.", "The gap depends on the order: in r²SCAN and on the same k-points, another state, with opposed spins and no net moment, has a gap that is 0.18 eV wider.", "Without a U, the gap in r²SCAN of a compound with moments on an open d shell can be several times too narrow."]}, "run_times": {"this_property": ["r²SCAN single point with electric field gradients (20 atoms, 160 k-points, spin-polarised): 92 s on 16 vCPUs (Intel Xeon).", "r²SCAN single point (20 atoms, 160 k-points, spin-polarised): 87 s on 16 vCPUs (Intel Xeon).", "Together these used 48 vCPU-minutes."]}}